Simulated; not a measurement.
{"formula": "CsK2PuO5", "space_group": "Immm", "property": "electric field gradients and quadrupole couplings", "method": {"name": "r²SCAN+U (U = 1 eV on Pu)", "program": "dft", "known_error": "In our tests on 74 crystals, none a known magnet or with a U, 83 quadrupole couplings lay typically 10% from the measured ones, but small ones can be far off, and in four salts with nearly degenerate d orbitals Fe's Mössbauer splittings were mostly 1.6 to 3 times too large."}, "notes": ["The gradients are for atoms at rest. Vzz is the tensor's principal value of largest size. A coupling is the size of eQVzz/h, for the isotope's tabulated quadrupole moment Q (Stone, IAEA, INDC(NDS)-0833, 2021). A site's number counts its element's sites in the structure's order.", "Spin–orbit coupling is left out, which can move the gradients at and beside Pu. In our tests it moved some heavy elements' by next to nothing, and Bi's in Bi₂Se₃ by over half.", "The gradients are those of the magnetic state, whose order, uneven filling of the orbitals or slight distortion can give a site a gradient or an asymmetry that the structure's symmetry forbids. Where it makes a site's atoms differ, the largest is given. An NQR line leaves out the hyperfine field of that order, which would split it.", "The remaining notes are on the crystal's structure and ground state.", "With spin–orbit coupling a gap in r²SCAN+U is usually too narrow, so it needn't be nearer the real one than the gap without.", "r²SCAN+U can choose the wrong magnetic order, or give one to a crystal that really has none."], "caution": "The crystal's structure or ground state is in some doubt; see the notes after the results.", "values": {"sites": {"Cs": {"Vzz_1e21_V_per_m2": 16.9, "asymmetry": 0.46, "isotope": "133Cs", "quadrupole_coupling_size_MHz": 1.4, "highest_NQR_line_MHz": 0.294}, "K": {"Vzz_1e21_V_per_m2": -2.04, "asymmetry": 0.5, "Vzz_axis": "along c (towards a neighbouring O)", "isotope": "39K", "quadrupole_coupling_size_MHz": 2.98, "highest_NQR_line_MHz": 1.55}, "Pu": {"Vzz_1e21_V_per_m2": null}, "O1": {"Vzz_1e21_V_per_m2": 5.74, "asymmetry": 0.15, "isotope": "17O", "quadrupole_coupling_size_MHz": 3.55, "highest_NQR_line_MHz": 1.06}, "O2": {"Vzz_1e21_V_per_m2": 5.67, "asymmetry": 0.46, "isotope": "17O", "quadrupole_coupling_size_MHz": 3.51, "highest_NQR_line_MHz": 1.01}}}, "structure": {"cell": {"a": 4.36, "b": 6.537, "c": 12.002}, "sites": [["Cs", "2a", 0, 0, 0], ["K", "4j", 0.5, 0, 0.2737], ["Pu", "2c", 0.5, 0.5, 0], ["O", "2d", 0.5, 0, 0.5], ["O", "8l", 0, 0.2057, 0.3848]], "relaxed_in": "r²SCAN+U (U = 1 eV on Pu)", "starting_structure": "a calculated one from the Alexandria database"}, "ground_state": {"method": "r²SCAN+U", "program": "dft", "energy_above_hull_meV_per_atom": 0, "magnetic_order": "antiferromagnetic"}, "notes_on_the_results": {"notes": ["In 10²¹ V/m², Vzz comes out as −50.2 (asymmetry 0.07) at Pu. That isn't given as a value, since the f shell may be partly filled, and this calculation can't be relied on for which of its orbitals are filled.", "The remaining notes are on the crystal's structure and ground state.", "The ground state's moments on plutonium are the spins alone, without the orbital moments that spin–orbit coupling brings. The real moments on plutonium, and their order, may be quite different, or they may vanish.", "The electrons with a U may settle in several states, and this is the lowest that a search found in this cell."]}, "run_times": {"this_property": ["r²SCAN+U single point with electric field gradients (18 atoms, 144 k-points, spin-polarised): 20 s on 16 vCPUs (AMD EPYC)."]}}